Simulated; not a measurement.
{"formula": "Ca2VO4Cl", "space_group": "Pbcm", "property": "effective masses", "method": {"name": "r²SCAN without spin–orbit coupling or phonons, as the bare bands' conductivity masses, averaged over each edge's carriers at 300 K", "program": "The DFT code and BoltzTraP2 26.3.1"}, "notes": ["A carrier's mass is the harmonic mean over directions.", "The distance to the next band is the least at one k-point, among the states within 0.1 eV of the edge.", "A density-of-states mass gives the effective density of states at 300 K, and can lie under the conductivity mass where a band isn't parabolic.", "Values are capped at 50 mₑ. A heavier mass is only rough, and the interpolation's noise can make it far too light.", "Coordinates of k are in the reciprocal axes of the conventional cell.", "The remaining notes are on the crystal's structure and ground state.", "In our tests on thirteen oxides of pentavalent V, the gap in r²SCAN was from 13% narrower than the measured one to 30% wider, and more often wider."], "caution": "Some of these results are doubtful; see the notes after them.", "structure": {"cell": {"a": 6.291, "b": 7.13, "c": 11.036}, "sites": [["Ca", "4c", 0.1207, 0.25, 0], ["Ca", "4d", 0.3603, 0.528, 0.25], ["V", "4c", 0.6258, 0.25, 0], ["O", "8e", 0.2107, 0.5651, 0.0286], ["O", "8e", 0.464, 0.231, 0.624], ["Cl", "4d", 0.0146, 0.808, 0.25]], "relaxed_in": "r²SCAN", "starting_structure": "a measured one from the Crystallography Open Database"}, "values": {"electron_mass_mₑ": 7.1, "electron_masses_by_direction_mₑ": {"along b": 3.8, "along c": 8.5, "along a": 22}, "electron_density_of_states_mass_mₑ": 6.2, "effective_density_of_conduction_states_at_300_K_per_cm3": 3.9e+20, "conduction_bottom_at": "zone-boundary point k = (0.5, 0, 0)", "distance_to_the_next_conduction_band_eV": 0.0, "hole_mass_mₑ": 2.2, "hole_masses_by_direction_mₑ": {"along b": 0.76, "along c": 26, "along a": "over 50"}, "hole_density_of_states_mass_mₑ": 7.2, "effective_density_of_valence_states_at_300_K_per_cm3": 4.9e+20, "valence_top_at": "zone-boundary point k = (0.5, 0, 0)", "distance_to_the_next_valence_band_eV": 0.0}, "ground_state": {"method": "r²SCAN", "program": "dft", "energy_above_hull_meV_per_atom": 0, "magnetic_order": "none"}, "notes_on_the_results": {"notes": ["Holes, whose edge lies at the zone-boundary point k = (0.5, 0, 0): 0.76 mₑ along b, 25.9 along c and 880 along a, with a harmonic mean of 2.21. Their density-of-states mass, with all bands and valleys, is 7.23 mₑ. At the edge's own wavevector, the next band lies 0.05 eV lower. Among the states within 0.1 eV of the edge, that vertical distance falls to zero."], "on_the_method": {"known_error": "We have no test on bands as narrow as its electrons', whose masses depend strongly on the functional, and whose real carriers often hop as small polarons, while in our tests the holes' masses of nine semiconductors were 13% off HSE06's."}}, "run_times": {"this_property": ["r²SCAN single point with band energies, 5 runs (32 atoms, 24 k-points): from 18 s (bands at 30 k-points) to 60 s (bands at 320 k-points) on 16 vCPUs (AMD EPYC), summing to 3.4 min.", "BoltzTraP2, band interpolation and Boltzmann transport (32 atoms, 13 bands, 429 irreducible k-points): 5 s on 4 vCPUs (Intel Xeon).", "Together these used 54 vCPU-minutes."]}}